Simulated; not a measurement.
{"formula": "CsCaCrF6", "space_group": "Imma", "property": "relaxed structure and formation energy", "method": {"name": "r²SCAN+U (U = 1 eV on Cr)", "program": "dft", "known_error": "On oxides and halides with a U in our tests, it missed measured formation enthalpies by 0.03 eV per atom and volumes by 1% on average. Its competing phases and elements may have used any of our builds. Put on one zero, their energies agreed within 0.13 meV per atom in nine of ten, but about one magnetic run in fifty ended in another state."}, "notes": ["A learned potential took the relaxation's first steps, and DFT finished it. No distortion of lower symmetry was looked for, except any that an order of spins or orbitals brings, so the crystal may be unstable against one.", "The hull is built from a list of measured and predicted phases of these elements, in the same method. Most of those were relaxed by a learned potential and then loosely by DFT, which in a few left the potential's cell as it was.", "The energies of the metals with a U, and of O₂, F₂ and Cl₂, each have a shift that is fitted to measured formation enthalpies.", "In our tests on fluorides of Cr and Co, the method favoured the metal's higher valence by about 0.2 eV per metal atom, which bears on the energy above the hull.", "A label such as F1 counts that element's sites, in the structure's order.", "The formation energy is relative to bcc Cs, fcc Ca, Cr's fitted energy and F₂'s fitted energy.", "Our list of phases has no other structure of this formula, so none was compared.", "In our tests on five chlorides and bromides, the gap in r²SCAN with a U was up to 1.5 eV too narrow. We have tested no fluoride, whose gap may be several eV too narrow.", "r²SCAN+U can choose the wrong magnetic order, or give one to a crystal that really has none."], "values": {"formation_energy_eV_per_atom": -3.485, "energy_above_hull_meV_per_atom": 14, "band_gap_eV": 3.59, "gap_is_direct": true, "least_direct_gap_eV": 3.59, "density_g_per_cm3": 3.61, "volume_Å3_per_atom": 17.34, "magnetic_order": "antiferromagnetic", "kind_of_order_is_decided_in_this_method": true, "net_moment_μB_per_formula_unit": 0.0, "dimensions_of_bonding": 3, "is_polar": false, "nearest_neighbours_Å": {"Cr–F": 1.9, "Ca–F": 2.21, "Cs–F": 3.1}, "neighbours": {"Cs": "10 F at 3.10 to 3.52 Å [2 more F at 3.80 Å]", "Ca": "6 F (2 at 2.21 and 4 at 2.27 Å) [CaF₆ octahedron, angles 78 to 102°]", "Cr": "6 F (4 at 1.90 and 2 at 1.91 Å) [CrF₆ octahedron]", "F1": "2 Cr at 1.91 Å (167° apart)", "F2": "2 Ca at 2.21 Å (125° apart) and 1 Cs at 3.10 Å", "F3": "1 Cr at 1.90 Å, 1 Ca at 2.27 Å and 2 Cs at 3.28 and 3.42 Å"}, "shortest_distances_of_other_pairs_Å": {"Ca–Cr": 3.78, "Cr–Cr": 3.8, "Ca–Ca": 3.92}, "lowest_mixture_of_other_formulas": [{"formula": "CsCrF4", "space_group": "P-62m", "share_of_atoms": 0.667, "formation_energy_eV_per_atom": -3.119, "structure_is_from": "the Materials Project"}, {"formula": "CaF2", "space_group": "Fm-3m", "share_of_atoms": 0.333, "formation_energy_eV_per_atom": -4.259, "structure_is_from": "the Materials Project"}], "energy_above_that_mixture_meV_per_atom": 14}, "structure": {"cell": {"a": 7.591, "b": 7.841, "c": 10.49}, "sites": [["Cs", "4e", 0, 0.25, 0.6066], ["Ca", "4a", 0, 0, 0], ["Cr", "4c", 0.25, 0.25, 0.25], ["F", "4e", 0, 0.25, 0.2712], ["F", "4e", 0, 0.25, 0.9018], ["F", "16j", 0.2329, 0.0789, 0.1223]], "relaxed_in": "r²SCAN+U (U = 1 eV on Cr)", "before_relaxation": {"source": "a calculated one from the Alexandria database", "space_group": "Imma", "cell": {"a": 7.709, "b": 7.945, "c": 10.807}, "sites": [["Cs", "4e", 0, 0.25, 0.6154], ["Ca", "4a", 0, 0, 0], ["Cr", "4c", 0.25, 0.25, 0.25], ["F", "4e", 0, 0.25, 0.2834], ["F", "4e", 0, 0.25, 0.9039], ["F", "16j", 0.2255, 0.0774, 0.1248]]}}, "notes_on_the_results": {"notes": ["Through its 6 F, Ca shares corners with 2 Ca (Ca–F–Ca 125°) and 4 Cr. Through its 6 F, Cr shares corners with 4 Ca and 2 Cr (Cr–F–Cr 167°). That count leaves out Cs.", "Occupations of the d shells' natural orbitals, out of 1 for each spin, with U = 1 eV on Cr: Cr, majority 0.97 × 3, 0.25, 0.22 and minority 0.21, 0.18, 0.10, 0.09 × 2.", "The band gap is direct, at Γ. The valence bands are as high at the zone-boundary point k = (0.5, 0, 0.5), to within 0.01 eV. Here k is in the reciprocal axes of the conventional cell."]}, "run_times": {"relaxation_and_ground_state": ["The learned potential PET-OMat, first guess at the structure, which DFT may not use (18 atoms): 11 s on 4 vCPUs (AMD EPYC).", "r²SCAN+U single point, 7 runs: from 12 s (18 atoms, 3×3×3 k-mesh, light settings) to 58 s (36 atoms, 16 k-points, spin-polarised, light settings) on 4 vCPUs (Intel Xeon), summing to 4.1 min.", "r²SCAN+U single point, 5 runs (spin-polarised): from 13 s to 23 s (both of those: 36 atoms, 16 k-points, light settings) on 16 vCPUs (Intel Xeon), summing to 88 s.", "r²SCAN+U relaxation, 2 runs (18 atoms, spin-polarised): 16 s (3×3×3 k-mesh, 7 steps) and 43 s (5×5×5 k-mesh, 6 steps) on 16 vCPUs (Intel Xeon).", "r²SCAN+U single point with band energies, 2 runs (18 atoms, 5×5×5 k-mesh, spin-polarised): 35 s (bands at 44 k-points) and 63 s (bands at 79 k-points) on 16 vCPUs (Intel Xeon).", "Together these used 82 vCPU-minutes."]}}